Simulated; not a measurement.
{"step": "Nb(CH3)3Cl2* → Nb(CH3)2Cl2* + CH3*", "covered_by": "H*, 15 in the cell, or 9.8 a nm²", "face": "NbSi₂(10-12)", "about": "Part of a network of reactions for the thermal atomic layer deposition of NbSi2 on itself. The slab was cut from the crystal at rev-vdW-DF2's lattice (a = 4.810, c = 6.607 Å), and is 7.6 Å thick, with its lowest 52% of atoms held and Si outermost. In rev-vdW-DF2 it had the lowest surface energy, by only 1 to 3%, of 24 endings of 6 low-index faces that aren't polar, each in its smallest cell, at chemical potentials midway between those of the film's equilibria with its two neighbouring solids. In rev-vdW-DF2's tests of this slab with Cl, CO and an adatom, a finer k-mesh than the energies' moved an energy of adsorption by up to 0.006 eV (0.5%), a wider cell (where the site was the same) by 0.01 eV (1.0%), and more held layers by 0.03 eV (2.5%), where the percentages are of those energies' mean size.", "method": "Plane-wave PAW DFT in our DFT code. rev-vdW-DF2 made the structures and vibrations, from starts that learned potentials proposed, and r²SCAN+rVV10, optB88-vdW and RPBE are single points on those structures. optB88-vdW is close kin to rev-vdW-DF2, so their agreement shows little. RPBE has no dispersion, so it binds large fragments too weakly, to the slab and to each other. A star marks what is adsorbed. Energies are electronic, with no zero-point energy unless they say so. PET-MAD ran with D3 dispersion. The slab is Nb27Si60, with its lowest 45 atoms held, in a cell of 1.53 nm² by 25 Å, with a dipole correction. Its k-mesh is 2×2 shifted for structures and 3×3 shifted for energies, which are extrapolated from a Gaussian smearing of 0.2 eV. Each energy had a search for lower electronic states. rev-vdW-DF2's also tested for a magnet, and the other methods have spin only where it found one. In a bond or a structure the slab's atoms are marked (s) and the layer's (l), and z is from the slab's highest atom under the layer alone. Atoms count as bonded within 1.22 times the sum of their covalent radii plus 0.1 Å, and hollows of different stacking aren't told apart. Wavenumbers are with the slab held still, so by the reduced mass the stretch of a bond to one of its atoms is too low, by up to about half where that atom is much the lighter. The layer is held still too, so the stretch of a heavy atom's bond to one of its light atoms can be several times too low. The layer's copies are spectators, and whatever the equation names is added to them. Every structure has that same count, which stay whole on the slab but are arranged anew, and its energy is taken against the layer alone, as its own search arranged it, which needn't be the lowest way. What is added can squeeze the spectators into the rest of a small cell, which can cost more than on a wide face at this coverage. Only a metal atom that is added, bare or in a complex, may bond to spectators, and not if one of its ligands is their like. Any other bond to one counts as another species, and so as another step. Whether such a layer would form, or last at a process's temperature, isn't tested here. Each reactant and product is at its lowest found, in a cell of its own with the whole layer. But Nb(CH3)3Cl2* was sought by landing the free molecule, so a lower form may lie behind a barrier. A path may pass through such a form, and the values still count from the given one.", "the_layer_alone_in_rev-vdW-DF2": {"copies_by_their_bonds": {"H to 1 Nb and 1 Si": 12, "H to 1 Si": 3}}, "search": "The learned potential PET-MAD began 18 scans and 40 guesses with the bonds half made, tried tops in 112 further arrangements of the spectators, and refined the lowest. DFT tried 2 of its lowest paths, and a lower one may exist. Moves between sites, of the spectators too, are taken to be faster than the step.", "known_errors": ["Against 15 barriers of small molecules on Ru, Rh, Ir and NiAl, derived from measurements (three are those of functionals that match molecular beams, one of them RPBE), the mean absolute error was 0.41 eV (46% of the mean size) in rev-vdW-DF2, 0.50 (55%) in r²SCAN+rVV10, 0.35 (39%) in optB88-vdW and 0.16 (18%) in RPBE. On average rev-vdW-DF2 put the 7 from the gas 0.56 eV (77%) too low, the 5 splittings on the surface 0.29 eV (31%) too low and the 3 recombinations 0.28 eV (22%) too high. In rev-vdW-DF2, 29 differences between them of over 0.2 eV (0.87 on average) were 58% off, and 86% had the right sign. So rev-vdW-DF2 missed our pass mark (0.2 eV and 25%, with differences under 50% off and 85% right in sign). RPBE met it. Trends between faces are barely tested. No measured case had a halogen, a precursor or a large ligand, or was on Mo or a silicide.", "In all 26 whole reactions that were checked against tabulated enthalpies (of metal halides, carbonyls and RuO₄), all four methods put the way from the gaseous precursor to the film too far uphill, by a mean 1.6 to 1.9 eV a molecule (47% to 57% of the mean size). Their spread doesn't show this error, and how it's shared among the steps is unknown.", "That check is of clean faces. Among spectators only two values were checked, water's binding among O on Ru and CO's barrier to burning among O on Rh (with 0.44 of a layer, against the measured 0.5), and the mean absolute error was 0.18 eV (20% of the mean size) in rev-vdW-DF2, 0.33 (37%) in r²SCAN+rVV10, 0.18 (21%) in optB88-vdW and 0.27 (30%) in RPBE. These are too few for a pass.", "A lower arrangement may exist. A fragment that is no step's reactant has seldom had such a start.", "Of 161 random states and tops on covered faces, a search twice as long from another seed found one lower by over 0.1 eV for 29 (18%), by 1.12 eV at most, and only a higher one for 25. It found one for 1 of the 2 that had none.", "In 14 random cases with no spin in the narrower cells, VASP's r²SCAN+rVV10 gave the saddles' heights over their two ends within 0.008 eV of this program's on average (1.0% of their mean size), and 0.04 eV at worst."], "outcome": "The top is a saddle that was converged on DFT's forces, with a negative curvature along its mode. DFT relaxations from its two sides gave the structures before and after it. Those could stop at 0.05 eV/Å, so either may be a shelf and no true minimum.", "top_above_the_reactants_eV": {"covered": {"rev-vdW-DF2": 0.19, "r²SCAN+rVV10": 0.08, "optB88-vdW": 0.19, "RPBE": 0.12, "range": "0.11 eV, 76% of their mean size (0.11 eV without RPBE)"}, "clean": {"rev-vdW-DF2": 0.16, "r²SCAN+rVV10": 0.17, "optB88-vdW": 0.16, "RPBE": 0.15}}, "top_above_the_free_molecule_eV": {"covered": {"rev-vdW-DF2": -0.9, "r²SCAN+rVV10": -0.65, "optB88-vdW": -0.77, "RPBE": 1.31, "range": "2.21 eV, 244% of their mean size (0.25 eV without RPBE)", "signs": "differ, but only by RPBE's"}, "clean": {"rev-vdW-DF2": -1.55, "r²SCAN+rVV10": -1.51, "optB88-vdW": -1.4, "RPBE": 0.56}}, "rise_of_the_top_from_the_clean_face_eV": {"rev-vdW-DF2": 0.66, "r²SCAN+rVV10": 0.85, "optB88-vdW": 0.63, "RPBE": 0.75, "range": "0.22 eV, 30% of their mean size (0.22 eV without RPBE)", "signs": "agree"}, "entrance": "PET-MAD pressed the molecule through the layer onto the slab and lifted it off in several ways, and DFT relaxed only the highest point of the lowest one or two, with the height of its centre held and springs that keep its bonds from stretching far, which can raise it. A point whose layer then moved by over 0.8 Å is passed over, so the easiest way in may be lower. It lay 3.8 Å from the slab, and at -0.07 eV against the free molecule in rev-vdW-DF2. So no clear barrier over the gas was seen, but the potential may hide one further in. The layer moved by up to 0.4 Å in that relaxation, so a point further in may lie higher.", "rates": {"about": "By transition-state theory, at kT/h over the highest in free energy of the top and the two sides, with no tunnelling, diffusion or count of equivalent paths. Where two fragments meet, a constant is per site, and is to be multiplied by both coverages. The adsorbate's atoms vibrate harmonically on a rigid slab, with imaginary modes and those under 50 cm⁻¹ raised to that, which understates the entropy of what is loosely bound. They leave out the layer's own vibrations and the entropy of its arrangements. The products apart have no energy here, so no rise to them is counted.", "°C": [200, 300, 400], "forward": {"rev-vdW-DF2_zero_point_change_to_the_top_eV": -0.03, "rev-vdW-DF2_prefactor_over_the_top_at_300_°C_per_s": "1.4e+13", "log10_rate_constant_per_s": {"rev-vdW-DF2": [11.4, 11.7, 12.0], "r²SCAN+rVV10": [12.5, 12.6, 12.8], "optB88-vdW": [11.3, 11.7, 11.9], "RPBE": [12.1, 12.3, 12.5], "range": [1.2, 0.9, 0.9], "range_without_RPBE": [1.2, 0.9, 0.9]}}, "from_the_gas": {"about": "Of an ideal gas that is trapped at every collision, and then either leaves or takes this step, on 15 sites a nm². It assumes a free way to where the path begins, which may be a ready hole in the layer, so the real chance may be orders of magnitude lower.", "collisions_per_site_and_s_at_10_Pa": [5600.0, 5100.0, 4700.0], "log10_chance_per_collision_if_the_way_in_is_free": {"rev-vdW-DF2": [-0.2, -1.1, -2.1], "r²SCAN+rVV10": [-2.2, -3.3, -3.9], "optB88-vdW": [-1.0, -2.2, -3.1], "RPBE": [-23.2, -20.6, -18.7], "range": [23.0, 19.5, 16.6], "range_without_RPBE": [2.0, 2.2, 1.8]}}}, "in_rev-vdW-DF2": {"apart": {"Nb(CH3)3Cl2*": "Nb to 3 Nb and 3 Si; C to 1 Si; C to 1 Nb; H to 1 Nb; Cl to 1 Nb (×2)"}, "along_the_path": {"before": {"eV_against_the_top_on_the_structures_mesh": -0.2, "parting_Nb1–C10_Å": 2.5, "bonded": "Nb to 3 Nb and 3 Si; C to 1 Si; C to 1 Nb; Cl to 1 Nb (×2)"}, "top": {"eV_against_the_top_on_the_structures_mesh": 0.0, "parting_Nb1–C10_Å": 3.2, "bonded": "Nb to 3 Nb and 3 Si; C to 1 Si; C to 1 Nb; Cl to 1 Nb (×2)"}, "after": {"eV_against_the_top_on_the_structures_mesh": -0.92, "parting_Nb1–C10_Å": 4.1, "bonded": "Nb to 3 Nb and 3 Si; C to 1 Si; C to 1 Nb and 1 Si; H to 1 Nb; Cl to 1 Nb (×2)"}}, "at_the_top": {"bonds_to_the_slab_Å": {"Nb1–Si(s)": [2.45, 2.53, 3.14], "Nb1–Nb(s)": [3.18, 3.4, 3.42], "C6–Si(s)": [1.94], "C10–Nb(s)": [2.45], "Cl14–Nb(s)": [2.64], "Cl15–Nb(s)": [2.56]}, "own_bonds_Å": {"Nb1–C2": 2.26, "Nb1–C6": 2.56, "Nb1–H9": 2.18, "Nb1–Cl14": 2.56, "Nb1–Cl15": 2.46}, "bader_charge_e": -1.22, "bader_charges_e": {"Nb1": 1.36, "C2": -0.37, "C6": -0.73, "C10": -0.38, "Cl14": -0.59, "Cl15": -0.59}, "work_function_eV": {"the_layer_alone": 4.55, "with_it": 4.64}, "wavenumbers_cm-1": "168i 90 105 121 127 157 173 189 193 205 212 228 238 253 262 294 301 326 352 453 488 568 620 672 709 723 737 1161 1187 1263 1342 1355 1391 1399 1404 1405 2728 2784 2921 2923 2952 2976 3000 3012 3033", "to_the_nearest_spectators_Å": ["H7–H(l) 2.21", "C10–H(l) 2.44", "H13–H(l) 2.49"], "structure_Å": "Nb1 0.00 0.00 1.08; C2 -0.04 -0.08 3.33; H3 -1.04 0.03 3.79; H4 0.32 -1.09 3.56; H5 0.65 0.64 3.80; C6 -1.95 1.64 1.40; H7 -1.82 2.72 1.55; H8 -3.00 1.34 1.53; H9 -1.42 1.16 2.25; C10 1.16 2.99 1.17; H11 0.89 2.08 1.76; H12 0.40 3.74 1.44; H13 2.12 3.29 1.63; Cl14 -2.13 -1.38 1.44; Cl15 2.35 -0.42 1.67; Si(s) 0.21 -0.21 -2.05; Nb(s) -2.22 -1.26 -1.20; Nb(s) 1.05 2.32 -1.19; Nb(s) 2.43 -0.63 -0.88; Si(s) -1.49 1.35 -0.47; Si(s) 0.14 -2.13 -0.14; H(l) -3.32 4.33 1.48; H(l) -0.61 3.19 -0.51; H(l) 3.33 4.97 0.26"}}, "notes": ["In RPBE the reactant lies above the free molecule at this structure, so barriers and rates from that state mean little there."], "run_times": ["a search for a fragment's layers with the learned potential PET-MAD (123 atoms): 2,771 s on 16 vCPUs (AMD EPYC).", "anneals by molecular dynamics, and relaxations with a learned potential, and not DFT (102 atoms): 114 s on one shared H100.", "relaxations with a learned potential, and not DFT (102 atoms): 1 s on one shared H100.", "rev-vdW-DF2 relaxation of a slab in our DFT code, 5 runs (102 atoms): 50 to 71 s each on 16 vCPUs (AMD EPYC).", "rev-vdW-DF2 single point on a slab in our DFT code, with a search for lower electronic states, 4 runs (102 to 117 atoms): 20 to 368 s each on 16 vCPUs (AMD EPYC, Intel Xeon).", "a search for a fragment's poses with the learned potential PET-MAD (102 atoms): 1,352 s on 16 vCPUs (AMD EPYC).", "a search for a step's saddles with the learned potential PET-MAD, 2 runs (102 to 117 atoms): 1,294 to 2,394 s each on 16 vCPUs (AMD EPYC).", "a search for a fragment's poses among spectators with the learned potential PET-MAD (117 atoms): 981 s on 16 vCPUs (Intel Xeon).", "rev-vdW-DF2 search for a saddle and its ends in our DFT code, with the learned potential PET-MAD choosing the steps (117 atoms): 636 s on 16 vCPUs (AMD EPYC).", "r²SCAN+rVV10 single point on a slab in our DFT code, with a search for lower electronic states, 2 runs (102 to 117 atoms): 182 to 203 s each on 16 vCPUs (AMD EPYC).", "optB88-vdW single point on a slab in our DFT code, with a search for lower electronic states, 2 runs (102 to 117 atoms): 44 to 90 s each on 16 vCPUs (AMD EPYC, Intel Xeon).", "RPBE single point on a slab in our DFT code, with a search for lower electronic states, 2 runs (102 to 117 atoms): 34 to 149 s each on 16 vCPUs (AMD EPYC, Intel Xeon).", "rev-vdW-DF2 force constants of an adsorbate by finite differences in our DFT code, 3 runs (117 atoms): 518 to 558 s each on 16 vCPUs (AMD EPYC)."]}